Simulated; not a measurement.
{"fragment": "AlH3(N(CH3)3)", "formula": "AlC3H12N", "covered_by": "Me-amd*, 5 in the cell, or 3.1 a nm²", "abbreviations": {"Me-amd": "N,N'-dimethylacetamidinate, C4H9N2"}, "face": "Ru(0001)", "about": "Part of a network of reactions for the thermal atomic layer deposition of Ru on itself. The slab was cut from the crystal at rev-vdW-DF2's lattice (a = 2.711, c = 4.276 Å), and is 6.4 Å thick, with its lowest 50% of atoms held. In rev-vdW-DF2's tests of this slab with Cl, CO and an adatom, a finer k-mesh than the energies' moved an energy of adsorption by up to 0.01 eV (0.5%), a wider cell (where the site was the same) by 0.01 eV (0.6%), and more held layers by 0.07 eV (3.3%), where the percentages are of those energies' mean size.", "method": "Plane-wave PAW DFT in our DFT code. rev-vdW-DF2 made the structures and vibrations, from starts that learned potentials proposed, and r²SCAN+rVV10, optB88-vdW and RPBE are single points on those structures. optB88-vdW is close kin to rev-vdW-DF2, so their agreement shows little. RPBE has no dispersion, so it binds large fragments too weakly, to the slab and to each other. A star marks what is adsorbed. Energies are electronic, with no zero-point energy unless they say so. PET-MAD ran with D3 dispersion. The slab is Ru100, with its lowest 50 atoms held, in a cell of 1.59 nm² by 27.5 Å, with a dipole correction. Its k-mesh is 2×2 shifted for structures and 3×3 shifted for energies, which are extrapolated from a Gaussian smearing of 0.2 eV. Each energy had a search for lower electronic states. rev-vdW-DF2's also tested for a magnet, and the other methods have spin only where it found one. In a bond or a structure the slab's atoms are marked (s) and the layer's (l), and z is from the slab's highest atom under the layer alone. Atoms count as bonded within 1.22 times the sum of their covalent radii plus 0.1 Å, and hollows of different stacking aren't told apart. Wavenumbers are with the slab held still, so by the reduced mass the stretch of a bond to one of its atoms is too low, by up to about half where that atom is much the lighter. The layer is held still too, so the stretch of a heavy atom's bond to one of its light atoms can be several times too low. The layer's copies are spectators, and whatever the equation names is added to them. Every structure has that same count, which stay whole on the slab but are arranged anew, and its energy is taken against the layer alone, as its own search arranged it, which needn't be the lowest way. What is added can squeeze the spectators into the rest of a small cell, which can cost more than on a wide face at this coverage. Only a metal atom that is added, bare or in a complex, may bond to spectators, and not if one of its ligands is their like. Any other bond to one counts as another species, and so as another step. Whether such a layer would form, or last at a process's temperature, isn't tested here.", "the_layer_alone_in_rev-vdW-DF2": {"copies_by_their_bonds": {"N to 1 Ru (×2)": 3, "N to 1 Ru; N to 2 Ru": 2}}, "known_errors": ["Against 9 binding energies of H, O and small molecules on Ru, Rh and Ir, derived from measurements, the mean absolute error was 0.33 eV (29% of the mean size) in rev-vdW-DF2, 0.49 (43%) in r²SCAN+rVV10, 0.33 (29%) in optB88-vdW and 0.29 (25%) in RPBE. In rev-vdW-DF2, all of them were too strong. RPBE's error is mostly that of NH₃ and two alkanes, which it binds too weakly or not at all. In rev-vdW-DF2, 7 differences between them of over 0.2 eV (0.61 on average) were 25% off, and 100% had the right sign. So rev-vdW-DF2 missed our pass mark (0.2 eV and 25%, with differences under 50% off and 85% right in sign). Trends between faces are barely tested. No measured case had a halogen, a precursor or a large ligand, or was on Mo or a compound.", "In all 26 whole reactions that were checked against tabulated enthalpies (of metal halides, carbonyls and RuO₄), all four methods put the way from the gaseous precursor to the film too far uphill, by a mean 1.6 to 1.9 eV a molecule (47% to 57% of the mean size). Their spread doesn't show this error, and how it's shared among the steps is unknown.", "That check is of clean faces. Among spectators only two values were checked, water's binding among O on Ru and CO's barrier to burning among O on Rh (with 0.44 of a layer, against the measured 0.5), and the mean absolute error was 0.18 eV (20% of the mean size) in rev-vdW-DF2, 0.33 (37%) in r²SCAN+rVV10, 0.18 (21%) in optB88-vdW and 0.27 (30%) in RPBE. These are too few for a pass.", "A lower arrangement may exist. A fragment that is no step's reactant has seldom had such a start.", "Of 161 random states and tops on covered faces, a search twice as long from another seed found one lower by over 0.1 eV for 29 (18%), by 1.12 eV at most, and only a higher one for 25. It found one for 1 of the 2 that had none.", "In 14 random cases with no spin in the narrower cells, VASP's r²SCAN+rVV10 gave the saddles' heights over their two ends within 0.008 eV of this program's on average (1.0% of their mean size), and 0.04 eV at worst."], "search": "The learned potential PET-MAD relaxed 56 starts, and then 32 changes to the lowest. The starts brought the free molecule down onto the layer or into a hole in it, or took its poses from the clean face, so a lower form may lie behind a barrier. One more lay on top of the layer, with its bonds held until DFT took over. Some were set aside, as it broke up (3 starts). Another learned potential relaxed the lowest again. DFT relaxed 5 of the proposed structures. The given state is from one that was taken from the path of a step.", "reaction": "AlH3(N(CH3)3)(g) → AlH3(N(CH3)3)*", "its_energy_eV": {"covered": {"rev-vdW-DF2": -2.24, "r²SCAN+rVV10": -2.88, "optB88-vdW": -2.12, "RPBE": 0.33, "range": "3.21 eV, 170% of their mean size (0.76 eV without RPBE)", "signs": "differ, but only by RPBE's"}, "clean": {"rev-vdW-DF2": -4.16, "r²SCAN+rVV10": -4.76, "optB88-vdW": -3.97, "RPBE": -3.03}}, "rise_from_the_clean_face_eV": {"rev-vdW-DF2": 1.92, "r²SCAN+rVV10": 1.88, "optB88-vdW": 1.84, "RPBE": 3.36, "range": "1.52 eV, 68% of their mean size (0.08 eV without RPBE)", "signs": "agree"}, "entrance": {"about": "A rough estimate of what it costs to get through the layer. PET-MAD pressed the molecule through the layer onto the slab and lifted it off in several ways, and DFT relaxed only the highest point of the lowest one or two, with the height of its centre held and springs that keep its bonds from stretching far, which can raise it. A point whose layer then moved by over 0.8 Å is passed over, so the easiest way in may be lower. It lay 3.3 Å from the slab. That is no saddle, it includes any rearranging of the layer, and the factor has no entropy. The layer moved by up to 0.7 Å in that relaxation, so a point further in may lie higher.", "above_the_free_molecule_eV": {"rev-vdW-DF2": 0.1, "r²SCAN+rVV10": -0.03, "optB88-vdW": -0.03, "RPBE": 1.63, "range": "1.66 eV, 371% of their mean size (0.13 eV without RPBE)", "signs": "too near zero to tell"}, "°C": [200, 300, 400], "log10_Boltzmann_factor": {"rev-vdW-DF2": [-1.1, -0.9, -0.8], "r²SCAN+rVV10": [0.0, 0.0, 0.0], "optB88-vdW": [0.0, 0.0, 0.0], "RPBE": [-17.4, -14.3, -12.2], "range": [17.4, 14.3, 12.2], "range_without_RPBE": [1.1, 0.9, 0.8]}}, "in_rev-vdW-DF2": {"bonded": "Al to 3 Ru; H to 1 Ru (×3)", "bonded_on_the_clean_face": "Al to 3 Ru; H to 1 Ru (×3)", "bonds_to_the_slab_Å": {"Al1–Ru(s)": [2.44, 2.45, 2.46], "H15–Ru(s)": [1.74], "H16–Ru(s)": [1.73], "H17–Ru(s)": [1.71]}, "own_bonds_Å": {"Al1–N6": 2.1, "C2–N6": 1.48, "N6–C7": 1.49, "N6–C11": 1.48, "Al1–H15": 1.8, "Al1–H16": 1.82, "Al1–H17": 1.84}, "bader_charge_e": 0.66, "bader_charges_e": {"Al1": 2.15, "C2": 0.28, "N6": -1.12, "C7": 0.28, "C11": 0.28}, "work_function_eV": {"the_layer_alone": 2.63, "with_it": 2.03}, "wavenumbers_cm-1": "79 116 126 148 160 177 219 259 275 286 310 390 421 430 447 472 487 504 807 898 935 981 982 1022 1031 1082 1084 1210 1221 1229 1386 1390 1418 1424 1429 1430 1444 1448 1458 1524 1571 1657 2916 2918 2924 3025 3028 3030 3059 3083 3105", "to_the_nearest_spectators_Å": ["H8–H(l) 1.97", "H4–H(l) 2.03", "H8–H(l) 2.39"], "structure_Å": "Al1 0.00 0.00 1.78; C2 -1.26 -0.28 4.45; H3 -1.85 0.60 4.22; H4 -1.75 -1.16 4.00; H5 -1.19 -0.41 5.54; N6 0.10 -0.12 3.88; C7 0.69 1.11 4.45; H8 1.73 1.22 4.12; H9 0.13 1.98 4.11; H10 0.67 1.06 5.56; C11 0.91 -1.31 4.24; H12 0.87 -1.47 5.33; H13 1.95 -1.17 3.92; H14 0.50 -2.19 3.72; H15 0.14 1.79 1.70; H16 -1.56 -0.94 1.70; H17 1.61 -0.89 1.66; Ru(s) -1.44 -0.80 -0.02; Ru(s) 1.43 -0.80 -0.04; Ru(s) 0.03 1.66 -0.03; H(l) 3.02 0.23 3.00; H(l) -1.49 -3.09 3.42; H(l) 2.67 3.31 3.45"}, "notes": ["Some of the clean face's values are from a cell of another width."], "doubts": ["Some of these results are doubtful; see the notes after them."], "notes_on_the_results": {"doubts": ["On PET-MAD 41 of 112 starts of AlH3(N(CH3)3)* on the clean face broke up, so it may split as it lands. Its state is only the lowest that stayed whole."]}, "run_times": ["a search for a fragment's layers with the learned potential PET-MAD (220 atoms): 5,787 s on 16 vCPUs (AMD EPYC).", "anneals by molecular dynamics, and relaxations with a learned potential, and not DFT (175 atoms): 136 s on one shared H100.", "relaxations with a learned potential, and not DFT, 2 runs (175 to 192 atoms): 2 to 3 s each on one shared H100.", "rev-vdW-DF2 relaxation of a slab in our DFT code, 9 runs (175 to 192 atoms): 212 to 1,417 s each on 16 vCPUs (AMD EPYC, Intel Xeon).", "rev-vdW-DF2 single point on a slab in our DFT code, with a search for lower electronic states, 3 runs (175 atoms): 83 to 777 s each on 16 vCPUs (AMD EPYC).", "a search for a fragment's poses with the learned potential PET-MAD (117 atoms): 1,954 s on 16 vCPUs (Intel Xeon).", "a search for a fragment's poses among spectators with the learned potential PET-MAD (192 atoms): 3,484 s on 16 vCPUs (Intel Xeon).", "a run of our DFT code that needed more memory, 4 runs (175 to 192 atoms): 310 to 512 s each on 16 vCPUs (AMD EPYC, Intel Xeon).", "rev-vdW-DF2 single point on a slab in our DFT code, with a search for lower electronic states, 4 runs (175 to 192 atoms): 486 to 1,927 s each on 32 vCPUs (AMD EPYC, Intel Xeon).", "r²SCAN+rVV10 single point on a slab in our DFT code, with a search for lower electronic states, 4 runs (175 to 192 atoms): 572 to 2,098 s each on 16 vCPUs (AMD EPYC, Intel Xeon).", "optB88-vdW single point on a slab in our DFT code, with a search for lower electronic states, 4 runs (175 to 192 atoms): 158 to 204 s each on 16 vCPUs (AMD EPYC, Intel Xeon).", "RPBE single point on a slab in our DFT code, with a search for lower electronic states, 4 runs (175 to 192 atoms): 137 to 504 s each on 16 vCPUs (AMD EPYC, Intel Xeon).", "rev-vdW-DF2 force constants of an adsorbate by finite differences in our DFT code, 3 runs (192 atoms): 1,438 to 3,623 s each on 16 vCPUs (AMD EPYC, Intel Xeon).", "rev-vdW-DF2 relaxation with a molecule's height held in our DFT code, with the learned potential PET-MAD choosing the steps, 2 runs (192 atoms): 549 to 759 s each on 16 vCPUs (AMD EPYC, Intel Xeon)."]}